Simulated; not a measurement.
{"formula": "La2CrO6", "space_group": "C2/c", "property": "elastic stiffness", "method": {"name": "r²SCAN, from the stresses under strains of about 1% with the atoms relaxed, at 0 K", "program": "dft", "known_error": "In our tests of r²SCAN on semiconductors and insulators without moments, the bulk modulus was typically 6% from the measured one (167 crystals), and the shear modulus 4%, mostly too high (57)."}, "notes": ["The constants are the independent ones, in Voigt's notation, with x along a and y in the plane of a and b.", "The first three moduli are a polycrystal's, as Hill's means of Reuss's and Voigt's bounds, and they give the sound speeds and the Debye temperature. The hydrostatic bulk modulus is a single crystal's, in the limit of zero pressure. The minimum conductivity is Cahill's estimate of what vibrations alone would carry in the same solid fully disordered, at high temperature, and isn't the crystal's.", "An elastically stable crystal can still have unstable vibrations.", "The remaining notes are on the crystal's structure and ground state.", "The gap in r²SCAN is typically 20 to 30% too narrow, by our tests."], "values": {"bulk_modulus_GPa": 109, "shear_modulus_GPa": 37.3, "young_modulus_GPa": 100, "poisson_ratio": 0.35, "elastically_stable": true, "elastic_constants_GPa": {"C11": 140, "C12": 97.3, "C13": 81.2, "C22": 158, "C23": 81.5, "C33": 161, "C44": 64.7, "C55": 38.9, "C66": 32.3, "C15": -13.2, "C25": 7.9, "C35": 7.9, "C46": -3.2}, "density_g_per_cm3": 5.51, "hydrostatic_bulk_modulus_GPa": 108, "bulk_modulus_bounds_GPa": [108, 109], "shear_modulus_bounds_GPa": [34.1, 40.4], "universal_anisotropy_index": 0.94, "bulk_over_shear_modulus": 2.91, "young_moduli_along_x_y_z_GPa": [62.9, 79.4, 104], "linear_compressibilities_along_x_y_z_per_TPa": [3.57, 2.52, 3.14], "longitudinal_sound_speed_km_per_s": 5.36, "transverse_sound_speed_km_per_s": 2.6, "mean_sound_speed_km_per_s": 2.92, "debye_temperature_K": 359, "minimum_lattice_thermal_conductivity_W_per_m_K": 1.0}, "structure": {"cell": {"a": 14.443, "b": 4.403, "c": 8.447, "beta": 107.29}, "sites": [["La", "8f", 0.1697, 0.0077, 0.0847], ["Cr", "4e", 0, 0.4581, 0.25], ["O", "8f", 0.0013, 0.2368, 0.4074], ["O", "8f", 0.0978, 0.3329, 0.7976], ["O", "8f", 0.2437, 0.4791, 0.622]], "relaxed_in": "r²SCAN", "starting_structure": "a measured one from the Crystallography Open Database"}, "ground_state": {"method": "r²SCAN", "program": "dft", "energy_above_hull_meV_per_atom": 0, "magnetic_order": "none"}, "run_times": {"this_property": ["r²SCAN relaxation in a fixed cell for the elastic constants, 9 runs (18 atoms, 80 k-points): from 9 s (1 step) to 29 s (6 steps) on 16 vCPUs (AMD EPYC), summing to 2.8 min."]}}